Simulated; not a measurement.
{"formula": "Cs2TlSc3F12", "space_group": "R-3m", "property": "refractive index and optical absorption", "method": {"name": "r²SCAN by independent particles, moved to HSE06's gap, without excitons, local fields, phonons or spin–orbit coupling", "program": "dft", "known_error": "In our tests on 54 crystals with direct gaps over 1.2 eV, it missed the refractive index measured below the gap by 3% on average, while Abbe numbers were about a quarter too high, and absorption near the edge was often only half the measured."}, "notes": ["If p, d or f levels of Tl form a band edge, spin–orbit coupling mixes them, which can brighten a weak or forbidden transition, though not one that parity forbids.", "The onsets share the error of HSE06's gap. In our tests on ten halides of Tl or Pb, HSE06 without spin–orbit coupling missed the measured gap by 0.3 eV on average, either way.", "In our tests on five halides of Tl or Pb, HSE06's gap with the coupling was 0.4 to 1.0 eV narrower than the measured one.", "Coordinates of k are in the reciprocal axes of the conventional cell.", "The remaining notes are on the crystal's structure and ground state.", "The gap of a halide in r²SCAN is typically 25 to 35% too narrow, by our tests."], "caution": "Some of these results are doubtful; see the notes after them.", "values": {"refractive_index_at_long_wavelengths": 1.53, "electronic_permittivity": 2.33, "refractive_index_at_589_nm": 1.54, "refractive_index_at_589_nm_by_polarisation": {"across c": 1.52, "along c": 1.57}, "birefringence_at_long_wavelengths": 0.048, "birefringence_at_589_nm": 0.051, "abbe_number": 58, "onset_of_direct_absorption_at_1_per_μm_eV": 6.82, "onset_above_band_gap_eV": 0.27, "onset_of_direct_absorption_at_10_per_μm_eV": 6.9, "direct_absorption_at_589_nm_per_μm": 0, "efficiency_of_an_ideal_solar_cell_0.5_μm_thick_by_direct_absorption_percent": 0.0}, "structure": {"cell": {"a": 7.806, "c": 19.143}, "sites": [["Cs", "6c", 0, 0, 0.3808], ["Tl", "3a", 0, 0, 0], ["Sc", "9d", 0.5, 0, 0.5], ["F", "18h", 0.1253, 0.8747, 0.1549], ["F", "18h", 0.148, 0.852, 0.7316]], "relaxed_in": "r²SCAN", "starting_structure": "a calculated one from the Alexandria database"}, "ground_state": {"method": "r²SCAN", "program": "dft", "energy_above_hull_meV_per_atom": 13, "magnetic_order": "none"}, "notes_on_the_results": {"notes": ["Every transition is moved up by 1.13 eV, which makes the least direct gap 6.57 eV, as in HSE06. That is also its band gap, to within 0.02 eV.", "The transition across r²SCAN's least direct gap, at the zone-boundary point k = (0, 0, 1.5), is forbidden or nearly so: its Kane energy 2|p|²/m is under 0.01 eV. The first transition at that point whose mean Kane energy is 1 eV or more lies 0.30 eV higher.", "The polarisations' onsets lie close together: their spread, from where one reaches 1 per μm to where all do, is 0.04 eV.", "Up to 14 eV, the mean ε₂, smoothed by 0.1 eV, has 8 peaks, of which the lowest in energy and the most prominent are 0.50 at 7.0 eV, 1.6 at 8.0 eV, 2.5 at 10.1 eV and 2.8 at 12.0 eV.", "Spin–orbit coupling, which is left out, narrows the least direct gap by 0.29 eV, and may move the onsets by as much."]}, "run_times": {"this_property": ["HSE06 single point with band energies (18 atoms, 16 k-points, bands at 3 k-points): 26 s on 16 vCPUs (Intel Xeon).", "r²SCAN single point with independent-particle optics (18 atoms, 4×4×4 k-mesh, 156 bands, k·p interpolation between the k-points): 1.7 min on 4 vCPUs (Intel Xeon).", "r²SCAN single point with independent-particle optics (18 atoms, 4×4×4 k-mesh, 1 k-point for the optics, 55 empty bands): 27 s on 4 vCPUs (Intel Xeon).", "Together these used 16 vCPU-minutes."]}}